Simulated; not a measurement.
{"formula": "HfCuIn2", "space_group": "P4/mmm", "property": "electric field gradients and quadrupole couplings", "method": {"name": "r²SCAN", "program": "dft", "known_error": "In our tests on 74 crystals, 83 quadrupole couplings of various elements lay typically 10% from the measured ones, and within 25% four times in five, though small ones can be far off."}, "notes": ["The gradients are for atoms at rest. Vzz is the tensor's principal value of largest size. A coupling is the size of eQVzz/h, for the isotope's tabulated quadrupole moment Q (Stone, IAEA, INDC(NDS)-0833, 2021).", "Spin–orbit coupling is left out, which can move the gradients at and beside Hf and In. In our tests it moved some heavy elements' by next to nothing, and Bi's in Bi₂Se₃ by over half."], "caution": "Some of these results are doubtful; see the notes after them.", "structure": {"cell": {"a": 4.267, "c": 4.184}, "sites": [["Hf", "1a", 0, 0, 0], ["Cu", "1c", 0.5, 0.5, 0], ["In", "2e", 0, 0.5, 0.5]], "relaxed_in": "r²SCAN", "starting_structure": "a calculated one from the Alexandria database"}, "values": {"sites": {"Hf": {"Vzz_1e21_V_per_m2": 2.94, "asymmetry": 0.0, "isotope": "177Hf", "quadrupole_coupling_size_MHz": 240, "highest_NQR_line_MHz": 51.4}, "Cu": {"Vzz_1e21_V_per_m2": 2.2, "asymmetry": 0.0, "Vzz_axis": "along c", "isotope": "63Cu", "quadrupole_coupling_size_MHz": 11.7, "highest_NQR_line_MHz": 5.84}, "In": {"Vzz_1e21_V_per_m2": 15.3, "asymmetry": 0.3, "isotope": "115In", "quadrupole_coupling_size_MHz": 285, "highest_NQR_line_MHz": 47.1}}}, "ground_state": {"method": "r²SCAN", "program": "dft", "energy_above_hull_meV_per_atom": 65, "magnetic_order": "none"}, "notes_on_the_results": {"notes": ["By Löwdin's projections, Cu's d orbitals hold 9.73 electrons, and dxy + dx²−y² − (dxz + dyz)/2 − dz² is −0.03, with z along the axis of Vzz. These counts move charge from anions to cations, so they compare only between sites with like neighbours, and to about 0.03 electron. A positive imbalance makes Vzz more positive, but uneven p orbitals, which aren't counted, often outweigh it.", "At Hf and In, a coarser mesh of k-points may change the gradient by up to a quarter, or by 0.04 × 10²¹ V/m² where it is small."]}, "run_times": {"this_property": ["r²SCAN single point with electric field gradients (4 atoms, 12,996 k-points): 25 s on 16 vCPUs (AMD EPYC).", "r²SCAN single point with electric field gradients (4 atoms, 5,096 k-points): 27 s on 4 vCPUs (AMD EPYC).", "r²SCAN single point (4 atoms, 2,662 k-points): 31 s on 4 vCPUs (AMD EPYC).", "Together these used 11 vCPU-minutes."]}}